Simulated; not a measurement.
{"formula": "CaYPd2", "space_group": "Fm-3m", "property": "Bader charges", "method": {"name": "r²SCAN, with Bader's analysis of the density", "program": "our DFT code", "known_error": "In our tests on over 100 crystals, our DFT code's and VASP's mean charges of an element differed by 0.01 e in the median, and by about 0.3 e at most, in perchlorates, where our DFT code's match a calculation with all the electrons."}, "notes": ["A Bader charge is not an oxidation state: in a salt it's usually smaller, and in an alloy it also counts how the atoms share the space.", "Our own script averages the atoms' charges, and gives any maximum of the density on a bond between two like atoms of a non-metal or metalloid to those atoms.", "Electrons between the atoms, as in an electride, count as an atom's unless the density has a maximum there."], "structure": {"cell": {"a": 6.983}, "sites": [["Ca", "4a", 0, 0, 0], ["Y", "4b", 0.5, 0.5, 0.5], ["Pd", "8c", 0.25, 0.25, 0.25]], "relaxed_in": "r²SCAN", "starting_structure": "a calculated one from the Materials Project"}, "values": {"mean_charges_e": {"Ca": 1.31, "Y": 1.66, "Pd": -1.49}, "mean_basin_volumes_Å3": {"Ca": 13.0, "Y": 15.9, "Pd": 28.1}}, "ground_state": {"method": "r²SCAN", "program": "our DFT code", "energy_above_hull_meV_per_atom": 24, "magnetic_order": "none"}, "notes_on_the_results": {"notes": ["The remaining notes are on the crystal's structure and ground state.", "The crystal lies 24 meV per atom above another structure of this formula, one from Alexandria in space group P4/mmm."]}, "run_times": {"this_property": ["Our DFT code, r²SCAN single point with Bader charges (4 atoms, 14×14×14 k-mesh): 16 s on 4 vCPUs (Intel Xeon)."]}}